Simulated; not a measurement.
{"title": "Dissociative adsorption, on bare TiN(100): Zr(NMe₂)₄ dissociates at its bond to NMe₂", "sort": "dissociative adsorption", "process": "Steps of this sort occur in chemical vapour and atomic layer deposition. These molecules and this surface are one of many combinations that were calculated for comparison, and need not be a working process.", "equation": "Zr(NMe₂)₄ → Zr(NMe₂)₃* + NMe₂*", "notation": "A star marks what is bound to the surface. NMe₂ is dimethylamido.", "surface": "bare TiN(100)", "molecules": ["Zr(NMe₂)₄, tetrakis(dimethylamido)zirconium (TDMAZ)"], "series": [{"series": "on several surfaces: Zr(NMe₂)₄ dissociates at its bond to NMe₂", "what_changes": "the surface", "here": "bare TiN(100)"}, {"series": "on bare TiN(100): M(NMe₂)₄ dissociates at its bond to NMe₂", "what_changes": "the central atom M", "here": "Zr"}, {"series": "on bare TiN(100): ZrL₄ dissociates at its bond to L", "what_changes": "the ligand L", "here": "NMe₂"}, {"series": "on bare TiN(100): a precursor of Zr dissociates at its bond to NMe₂", "what_changes": "the rest of the precursor", "here": "Zr(NMe₂)₄"}], "method": {"slab": "The slab was cut from the bulk crystal, with 4 atomic layers. The lowest 2 are held at the bulk's places. The cell has r²SCAN+rVV10's own lattice constants. For this record DFT relaxed all but the 52 held atoms of the slab's 104 (Ti₅₂N₅₂), in a periodic cell of 10.77 by 10.77 Å at 90° (1.16 nm²) that is 25 Å high.", "dft": "Plane-wave PAW DFT in our DFT code, with a cutoff of 510 eV (around which the plane waves fade out), a 3×3 mesh of k-points centred on Γ, Gaussian smearing of 0.2 eV and a dipole correction. Each gas is one molecule in a box, at the same cutoff. Structures were converged on r²SCAN+rVV10's own forces, to 0.03 eV/Å unless a doubt says otherwise, by our optimiser, in which a learned potential only chooses the next point. Each energy is then a single point with a search for lower electronic states, magnetic ones included. The values in rev-vdW-DF2 and RPBE are such single points on r²SCAN+rVV10's structures, and not those methods' own minima or saddles. RPBE has no dispersion term, so can put a state that dispersion binds, as it does a large adsorbed molecule, far too high.", "search": "Paths were searched with the potential PET-MAD (PET-MAD-S 1.6, learned from r²SCAN without spin), with D3(BJ) added. From 8 choices of reacting atoms it relaxed 276 poses with the bonds half made, tried to climb from 39 of them to saddles, and drove the bonds from 20 other starts, and found 13 paths, repeats included. The choices were of these sorts: with the molecule's Zr brought to an N atom bonded to five Ti, and its N to a Ti atom bonded to five N; over one Ti atom; with the molecule's Zr brought to a Ti atom bonded to five N, and its N to a Ti atom bonded to five N; with only the ligand brought to a Ti atom bonded to five N. A second learned potential made 188 further searches for saddles and relaxed 200 poses of the adsorbed gas. 8 of the lowest paths were then tried in DFT. The record gives one that runs downhill from the gas if there is one, and otherwise the lowest, preferring those without side reactions. Each saddle has a negative curvature in DFT, and was followed down on both sides. A lower path, or another reaction altogether, may exist. Any barrier between the gas and the path's start wasn't searched for in DFT.", "zero_point_terms": "They are harmonic, from the vibrations of 19 atoms at and around the reacting bonds, with all the others held. Each is for r²SCAN+rVV10's own states, and needn't suit a method whose value is between others. None is given for a value whose free molecule isn't wholly among those atoms.", "warnings": "The optimiser's points go through the program's interface for dynamics, which can warn of a trajectory's energy whenever the search jumps to an unrelated structure. A real change of electronic state at a given structure shows against its single point, and is then listed as a doubt."}, "known_errors": ["This sort of step missed our check against measurements. Against 10 barriers from the gas to the dissociation of H₂, CH₄ and NH₃ on elemental metals, derived from experiments, r²SCAN+rVV10 was off by 0.34 eV on average (55% of their mean size), and too low in 9. Of 24 differences over 0.3 eV between those cases, r²SCAN+rVV10 had the right sign in 24, and was off by 0.26 eV (35%) on average. Most of the references are for a rigid face, where ours relaxes. That of H₂ on Ru is on the way in from the gas, where ours is a later saddle. No precursor was checked.", "In 97 random steps of this kind, searched with one potential, a second search with twice the tries found a path more than 0.1 eV lower, or one with no barrier, in 16, where barriers averaged 0.9 eV. Three slower ones hadn't ended, and neither search can find a mechanism that wasn't among its routes.", "On our structures, mostly of non-metals, VASP's single points repeated 133 of r²SCAN+rVV10's barriers to 0.008 eV on average (1% of their mean size), and 159 reaction energies to 0.012 eV (1%). A finer k-mesh moved such values by under 0.01 eV on average (under 1%), and by 0.17 eV at most.", "Reactions weren't tested so.", "Energies are electronic ones, extrapolated to no smearing, with no zero-point, thermal or entropy terms and no spin–orbit coupling. They hold for this slab and coverage, and the slab's size wasn't varied for this case."], "doubts": ["Some of these results are doubtful; see the notes after them."], "reacting_bonds": {"site_and_mechanism": "over one Ti atom", "bonds_to_break": ["Zr105–N107"], "pairs_that_the_search_drew_together": ["Zr105–Ti82", "N107–Ti82"]}, "outcome": "One saddle was found on the path.", "values": [{"quantity": "barrier", "definition": "The energy of the saddle less that of the adsorbed complex. The path itself starts 0.17 eV above the latter, and no barrier between those two was calculated.", "eV": {"r²SCAN+rVV10": 1.15, "rev-vdW-DF2": 1.1, "RPBE": 1.23}, "agreement": "The slab's 2 methods with dispersion span 0.05 eV, or 4% of r²SCAN+rVV10's value.", "zero_point_term_to_add_eV": {"r²SCAN+rVV10": -0.03}}, {"quantity": "saddle's energy from the gas", "definition": "The energy of the saddle less that of the reactants apart. It's negative where the saddle lies below the gas's level.", "eV": {"r²SCAN+rVV10": -2.04, "rev-vdW-DF2": -1.57, "RPBE": 1.79}, "agreement": "The slab's 2 methods with dispersion agree on the sign, and span 0.47 eV, or 23% of r²SCAN+rVV10's value. RPBE, without dispersion, has the opposite sign to r²SCAN+rVV10."}, {"quantity": "reverse barrier", "definition": "The energy of the saddle less that of the path's end.", "eV": {"r²SCAN+rVV10": 0.61, "rev-vdW-DF2": 0.61, "RPBE": 0.87}, "agreement": "The slab's 2 methods with dispersion span 0.00 eV, or 0% of r²SCAN+rVV10's value.", "zero_point_term_to_add_eV": {"r²SCAN+rVV10": 0.02}}, {"quantity": "largest rise", "definition": "Each method's own largest rise from one state to a later one, between the reactants and the products, among the states that it calculated. In r²SCAN+rVV10 it's from the adsorbed complex to the saddle.", "eV": {"r²SCAN+rVV10": 1.15, "rev-vdW-DF2": 1.1, "RPBE": 1.79}, "agreement": "The slab's 2 methods with dispersion span 0.05 eV, or 4% of r²SCAN+rVV10's value.", "zero_point_term_to_add_eV": {"r²SCAN+rVV10": -0.03}}, {"quantity": "adsorption energy", "definition": "The energy of the adsorbed complex less that of the reactants apart. It's negative where the gas binds, before it reacts. Only places near the reacting sites were searched.", "eV": {"r²SCAN+rVV10": -3.19, "rev-vdW-DF2": -2.67, "RPBE": 0.56}, "agreement": "The slab's 2 methods with dispersion agree on the sign, and span 0.52 eV, or 16% of r²SCAN+rVV10's value. RPBE, without dispersion, has the opposite sign to r²SCAN+rVV10."}, {"quantity": "reaction energy", "definition": "The energy of the path's end less that of the reactants apart. It's negative where the step releases energy. The product is the minimum in which this path ends, and may not be the lowest.", "eV": {"r²SCAN+rVV10": -2.65, "rev-vdW-DF2": -2.18, "RPBE": 0.92}, "agreement": "The slab's 2 methods with dispersion agree on the sign, and span 0.47 eV, or 18% of r²SCAN+rVV10's value. RPBE, without dispersion, has the opposite sign to r²SCAN+rVV10."}, {"quantity": "reaction energy to the lowest product found", "definition": "The same equation's energy, to the lowest product of a separate search over sites and conformers, which a learned potential proposed and DFT relaxed. No path to that product was calculated. This case's series take this value. Its route or site, before it relaxed: with only the ligand brought to a Ti atom bonded to five N. In it Ti90 is bonded to N107, N99, N98, N100, N103 and N77; Zr105 is bonded to N116, N102, N125, N134 and C115; N107 is bonded to C108, C106 and Ti90.", "eV": {"r²SCAN+rVV10": -2.71, "rev-vdW-DF2": -2.24, "RPBE": 0.87}, "agreement": "The slab's 2 methods with dispersion agree on the sign, and span 0.47 eV, or 17% of r²SCAN+rVV10's value. RPBE, without dispersion, has the opposite sign to r²SCAN+rVV10."}], "rate_constants": {"about": "log₁₀ of rates in s⁻¹ over one saddle at one site, by harmonic transition-state theory. Each takes its method's energies, and r²SCAN+rVV10's quantum vibrations of the atoms that the zero-point terms cover, with those under 50 cm⁻¹ raised to that. The spread is that of the methods with dispersion. It isn't the whole error, since tunnelling, other paths, anharmonic motion and the other atoms' entropy are left out. None is given where a barrier is too low for the theory, or from a molecule that the method binds by under 3kT. They haven't been checked against measurements, and aren't rates of growth or etching.", "tables": [{"of": "From the adsorbed complex over the saddle. The molecule can desorb instead, so this doesn't rank gases by how readily they react.", "rates": [{"celsius": 100, "log10_per_second": {"r²SCAN+rVV10": -2.4, "rev-vdW-DF2": -1.8, "RPBE": null}, "spread_in_decades": 0.6}, {"celsius": 200, "log10_per_second": {"r²SCAN+rVV10": 0.8, "rev-vdW-DF2": 1.3, "RPBE": null}, "spread_in_decades": 0.5}, {"celsius": 300, "log10_per_second": {"r²SCAN+rVV10": 2.9, "rev-vdW-DF2": 3.3, "RPBE": null}, "spread_in_decades": 0.4}, {"celsius": 400, "log10_per_second": {"r²SCAN+rVV10": 4.4, "rev-vdW-DF2": 4.7, "RPBE": null}, "spread_in_decades": 0.3}]}, {"of": "Backwards from the path's end over the saddle.", "rates": [{"celsius": 100, "log10_per_second": {"r²SCAN+rVV10": 3.5, "rev-vdW-DF2": 3.5, "RPBE": 0.1}, "spread_in_decades": 0.0}, {"celsius": 200, "log10_per_second": {"r²SCAN+rVV10": 5.3, "rev-vdW-DF2": 5.3, "RPBE": 2.6}, "spread_in_decades": 0.0}, {"celsius": 300, "log10_per_second": {"r²SCAN+rVV10": 6.5, "rev-vdW-DF2": 6.4, "RPBE": 4.2}, "spread_in_decades": 0.1}, {"celsius": 400, "log10_per_second": {"r²SCAN+rVV10": 7.3, "rev-vdW-DF2": 7.2, "RPBE": 5.3}, "spread_in_decades": 0.1}]}]}, "notes": ["rev-vdW-DF2's values are less sure, since the program warned of the saddle, the path's end and the adsorbed complex (density in vacuum).", "RPBE's values are less sure, since the program warned of the saddle, the path's end and the adsorbed complex (density in vacuum)."], "states": {"about": "All of these are r²SCAN+rVV10's, unless a key names another method. An atom's number is its place in the cell, and a bonded neighbour is any atom within about 1.3 times the sum of the covalent radii, which at a saddle can be a mere contact. Energies count from the surface before the step, with any arriving gas far away. An imaginary wavenumber is from DFT's curvature along a direction that the optimiser's model gave, so its size is a lower limit. Where a molecule has no bound empty level, its LUMO is a state of its box. A d band's centre is taken from 10 eV below the Fermi level to 5 eV above. The dipole is the whole cell's, and is positive where its positive end is on top.", "in_order": [{"state": "the surface before the step", "is": "a minimum", "bonded_neighbours_Å": {"Ti82": "N69 2.00, N104 2.12, N95 2.12, N103 2.12, N94 2.12"}, "bader_charges_e": {"Ti82": 1.84}, "work_function_eV": 2.79, "d_band_centres_from_the_fermi_level_eV": {"Ti82": 0.6}, "dipole_e_Å": -0.14}, {"state": "the arriving gas", "is": "a molecule of ZrC₈H₂₄N₄", "lengths_Å": {"Zr105–N107": 2.06}, "bonded_neighbours_Å": {"Zr105": "N134 2.06, N116 2.06, N107 2.06, N125 2.06", "N107": "C108 1.44, C106 1.45, Zr105 2.06"}, "bader_charges_e": {"Zr105": 2.36, "N107": -1.26}, "homo_lumo_gap_eV": {"r²SCAN+rVV10": 4.13}}, {"state": "the adsorbed complex", "is": "a minimum off the path, the lowest that was found with the gas whole, which may lie at another site", "energy_eV": -3.19, "lengths_Å": {"Zr105–N107": 2.23, "Zr105–Ti91": 2.98, "Zr105–N100": 2.33}, "bonded_neighbours_Å": {"Ti91": "N104 2.08, N78 2.11, N103 2.13, N101 2.14, N100 2.19, N125 2.34", "N100": "Ti90 2.15, Ti65 2.15, Ti88 2.15, Ti91 2.19, Ti87 2.20, Zr105 2.33", "Zr105": "N116 2.12, N125 2.15, N134 2.22, N107 2.23, N100 2.33", "N107": "C108 1.46, C106 1.47, Zr105 2.23, Ti90 2.28"}, "bader_charges_e": {"Ti91": 1.79, "N100": -1.89, "Zr105": 2.27, "N107": -1.25, "sum over the atoms from the gas": -0.29}, "work_function_eV": 2.45, "dipole_e_Å": 0.06, "other_bonds_since_the_reactants": "Ti88–N134, Ti90–N107, Ti91–N125 and N100–Zr105 formed"}, {"state": "the path's start", "is": "a minimum", "energy_eV": -3.02, "lengths_Å": {"Zr105–N107": 2.41, "Zr105–Ti82": 3.16, "N107–Ti82": 2.21}, "other_bonds_since_the_reactants": "Ti81–N125, Ti90–N116 and N103–Zr105 formed"}, {"state": "the saddle", "is": "a saddle", "energy_eV": -2.04, "lengths_Å": {"Zr105–N107": 3.41, "Zr105–Ti82": 3.26, "N107–Ti82": 2.28}, "imaginary_wavenumber_per_cm": 160, "bonded_neighbours_Å": {"Ti82": "N95 2.08, N104 2.08, N69 2.16, N94 2.21, N103 2.21, N107 2.28", "Zr105": "N134 2.07, N103 2.13, N125 2.19, N116 2.20, C124 2.68, C133 2.76", "N107": "C108 1.45, C106 1.45, Ti82 2.28, Ti83 2.61"}, "bader_charges_e": {"Ti82": 1.86, "Zr105": 2.1, "N107": -1.2, "sum over the atoms from the gas": -0.45}, "work_function_eV": 2.3, "dipole_e_Å": 0.16, "other_bonds_since_the_reactants": "Ti81–N125, Ti83–N107, Ti90–N116 and N103–Zr105 formed"}, {"state": "the path's end", "is": "a minimum", "energy_eV": -2.65, "lengths_Å": {"Zr105–N107": 5.1, "Zr105–Ti82": 3.3, "N107–Ti82": 3.83}, "bonded_neighbours_Å": {"Ti82": "N69 2.00, N95 2.05, N104 2.11, N94 2.13, N103 2.20", "Zr105": "N134 2.06, N103 2.12, N125 2.17, N116 2.18, C124 2.75, C133 2.78", "N107": "C108 1.44, C106 1.44, Ti83 1.98"}, "bader_charges_e": {"Ti82": 1.75, "Zr105": 2.08, "N107": -1.17, "sum over the atoms from the gas": -0.4}, "work_function_eV": 2.27, "dipole_e_Å": 0.18, "other_bonds_since_the_reactants": "Ti81–N125, Ti83–N107, Ti90–N116 and N103–Zr105 formed"}]}, "structures": {"about": "Positions in Å of the reacting groups and the atoms that hold them, with the vacuum along +z. The slab is periodic in its plane, so two bonded atoms may be printed a cell apart. The minima and saddles are r²SCAN+rVV10's.", "the path's start": "N69 9.94 4.14 10.26; Ti81 8.30 1.56 12.37; Ti82 10.01 4.16 12.40; Ti83 11.60 6.65 12.23; Ti90 5.73 3.32 12.40; N94 10.37 2.05 12.38; N95 12.04 4.57 12.33; N103 7.87 3.73 12.54; N104 9.53 6.23 12.35; Zr105 7.89 3.55 14.67; C106 10.36 5.55 15.15; N107 10.20 4.21 14.60; C108 11.39 3.48 15.05; H109 10.43 5.54 16.25; H110 11.31 6.02 14.79; H111 9.55 6.21 14.86; H112 12.31 4.03 14.76; H113 11.44 2.48 14.62; H114 11.43 3.38 16.15; C115 4.83 2.20 15.16; N116 5.58 3.33 14.62; C117 4.89 4.52 15.14; H118 3.75 2.33 15.00; H119 5.13 1.26 14.69; H120 4.98 2.08 16.25; H121 5.38 5.44 14.84; H122 4.82 4.50 16.24; H123 3.84 4.55 14.77; C124 9.30 1.22 15.57; N125 8.11 1.35 14.73; C126 7.32 0.15 15.02; H127 9.78 2.18 15.76; H128 10.07 0.56 15.12; H129 9.04 0.79 16.55; H130 6.44 0.09 14.39; H131 7.93 -0.75 14.86; H132 6.97 0.14 16.06; C133 7.49 4.14 17.33; N134 7.62 4.96 16.16; C135 7.41 6.36 16.43; H136 7.58 3.06 17.08; H137 8.27 4.34 18.09; H138 6.51 4.25 17.83; H139 7.46 6.94 15.50; H140 6.42 6.54 16.88; H141 8.16 6.77 17.12", "the saddle": "N69 9.94 4.15 10.29; Ti81 8.34 1.61 12.39; Ti82 10.02 4.26 12.44; Ti83 11.58 6.59 12.32; Ti90 5.73 3.30 12.37; N94 10.39 2.08 12.39; N95 12.07 4.53 12.25; N103 7.87 3.75 12.51; N104 9.49 6.27 12.26; Zr105 7.70 3.65 14.64; C106 10.20 6.36 15.16; N107 10.70 5.25 14.38; C108 11.74 4.63 15.18; H109 9.85 6.05 16.16; H110 10.98 7.13 15.32; H111 9.35 6.84 14.66; H112 12.55 5.34 15.42; H113 12.20 3.78 14.66; H114 11.36 4.26 16.15; C115 4.97 2.03 15.14; N116 5.54 3.26 14.61; C117 4.73 4.36 15.14; H118 3.90 1.97 14.89; H119 5.47 1.16 14.71; H120 5.04 1.98 16.23; H121 5.11 5.33 14.83; H122 4.69 4.33 16.24; H123 3.69 4.26 14.78; C124 9.63 1.93 15.36; N125 8.38 1.57 14.70; C126 7.90 0.32 15.27; H127 9.91 2.98 15.15; H128 10.49 1.36 14.98; H129 9.57 1.80 16.45; H130 6.98 -0.01 14.78; H131 8.64 -0.48 15.14; H132 7.69 0.41 16.35; C133 7.52 4.29 17.32; N134 7.53 5.09 16.11; C135 7.17 6.46 16.36; H136 7.65 3.21 17.09; H137 8.35 4.54 18.01; H138 6.58 4.37 17.88; H139 7.12 7.01 15.41; H140 6.18 6.54 16.84; H141 7.89 6.97 17.01", "the path's end": "N69 9.93 4.14 10.26; Ti81 8.33 1.57 12.36; Ti82 10.01 4.17 12.26; Ti83 11.60 6.66 12.57; Ti90 5.71 3.33 12.36; N94 10.38 2.07 12.37; N95 12.01 4.56 12.37; N103 7.86 3.72 12.48; N104 9.53 6.23 12.36; Zr105 7.73 3.56 14.58; C106 12.46 7.76 15.22; N107 11.75 6.71 14.54; C108 11.64 5.55 15.39; H109 12.06 7.93 16.23; H110 13.54 7.55 15.33; H111 12.36 8.71 14.68; H112 12.63 5.13 15.67; H113 11.08 4.76 14.90; H114 11.13 5.79 16.34; C115 4.94 2.17 15.18; N116 5.56 3.38 14.62; C117 4.86 4.53 15.19; H118 3.87 2.17 14.96; H119 5.39 1.28 14.75; H120 5.05 2.13 16.28; H121 5.33 5.47 14.89; H122 4.83 4.48 16.28; H123 3.81 4.55 14.84; C124 9.68 1.77 15.34; N125 8.39 1.49 14.71; C126 7.86 0.25 15.25; H127 10.03 2.79 15.12; H128 10.49 1.12 14.96; H129 9.63 1.65 16.44; H130 6.90 0.01 14.78; H131 8.54 -0.59 15.06; H132 7.70 0.32 16.34; C133 7.90 4.55 17.18; N134 8.13 5.11 15.86; C135 8.42 6.53 15.91; H136 7.61 3.48 17.11; H137 8.80 4.59 17.82; H138 7.08 5.05 17.71; H139 8.79 6.86 14.93; H140 7.53 7.12 16.17; H141 9.20 6.76 16.65"}, "notes_on_the_results": {"doubts": ["The program warned of the electronic state or energy of the lowest product (density in vacuum).", "The program warned of the lowest product in rev-vdW-DF2 (density in vacuum).", "The program warned of the lowest product in RPBE (density in vacuum).", "In the saddle the molecule comes within 2.3 Å of its periodic image, so the values are those of a crowded layer.", "The program warned of the electronic state or energy of the path's start (density in vacuum).", "The program warned of the electronic state or energy of the saddle (density in vacuum).", "The program warned of the electronic state or energy of the path's end (density in vacuum).", "The program warned of the electronic state or energy of the adsorbed complex (density in vacuum)."]}, "run_times": ["search for the step's paths with the learned potential PET-MAD and D3(BJ) (141 atoms): 8,869 s on 16 vCPUs (Intel Xeon).", "first guesses at the step's saddles with the learned potential PET-MAD and D3(BJ) (141 atoms): 737 s on 16 vCPUs (Intel Xeon).", "searches for saddles and their ends with a learned potential, and not DFT, 3 runs (141 atoms): 25 to 587 s each on one shared H100.", "turning groups about their bonds, with no energies: 2 s on 4 vCPUs (Intel Xeon).", "relaxations with a learned potential, and not DFT, 2 runs (141 atoms): 86 to 94 s each on one shared H100.", "checks of the proposed structures with the learned potential PET-MAD and D3(BJ), 2 runs (141 atoms): 23 to 454 s each on 8 vCPUs (AMD EPYC).", "r²SCAN+rVV10 relaxation in our DFT code, with the learned potential PET-MAD choosing the steps, 9 runs (104 to 141 atoms): 171 to 1,635 s each on 16 vCPUs (AMD EPYC, Intel Xeon).", "r²SCAN+rVV10 single point in our DFT code, with a search for lower electronic states, 12 runs (104 to 141 atoms): 576 to 2,223 s each on 16 vCPUs (AMD EPYC, Intel Xeon, Intel Xeon 6975P-C).", "r²SCAN+rVV10 relaxation of a molecule in our DFT code, with the learned potential PET-MAD choosing the steps (37 atoms): 69 s on 16 vCPUs (AMD EPYC).", "r²SCAN+rVV10 single point of a molecule in our DFT code, with a search for lower electronic states (37 atoms): 40 s on 16 vCPUs (AMD EPYC).", "r²SCAN+rVV10 search for saddles and their ends in our DFT code, with the learned potential PET-MAD choosing the steps (141 atoms): 7,073 s on 16 vCPUs (AMD EPYC).", "search for the lowest product with the learned potential PET-MAD and D3(BJ) (141 atoms): 895 s on 16 vCPUs (Intel Xeon).", "rev-vdW-DF2 single point in our DFT code, with a search for lower electronic states, 2 runs (104 to 141 atoms): 463 to 604 s each on 16 vCPUs (AMD EPYC).", "RPBE single point in our DFT code, with a search for lower electronic states, 2 runs (104 to 141 atoms): 332 to 472 s each on 16 vCPUs (AMD EPYC).", "rev-vdW-DF2 single point of a molecule in our DFT code, with a search for lower electronic states (37 atoms): 26 s on 16 vCPUs (AMD EPYC).", "RPBE single point of a molecule in our DFT code, with a search for lower electronic states (37 atoms): 18 s on 16 vCPUs (AMD EPYC).", "rev-vdW-DF2 single points on 3 structures in our DFT code, with a search for lower electronic states (141 atoms): 1,296 s on 16 vCPUs (AMD EPYC).", "RPBE single points on 3 structures in our DFT code, with a search for lower electronic states (141 atoms): 1,528 s on 16 vCPUs (AMD EPYC).", "r²SCAN+rVV10 force constants by finite differences in our DFT code, 5 runs (37 to 141 atoms): 855 to 5,974 s each on 16 vCPUs (AMD EPYC, Intel Xeon)."]}